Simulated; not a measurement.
{"material": "amorphous SiO₂/largely crystalline HfO₂ with an oxide layer of 75% Pm and 25% Eu", "family": "dipole layers between amorphous silica and largely crystalline hafnia", "design": {"dopant": "Eu", "codopant": "Pm", "share": 75}, "added_cations_1e14_per_cm2": {"Eu": 1.81, "Pm": 5.44}, "method": "Learned potentials made this structure. NEP89 quenched the two films, and PET-MAD relaxed them, and then, with every mass set to 25 u, melted the middle of the stack at 5000 K, held it at 3200 K for 4.5 ps, cooled it to 1400 K in 9 ps and then to 100 K, and relaxed it. r²SCAN in VASP at 420 eV (PAW, Γ point, dipole correction) then relaxed it for up to 12 steps, towards 0.12 eV/Å. Atoms tagged 0 stayed where the potentials put them, and those tagged 2 moved as one body. A threshold shift is the vacuum step of a blank, which is the same stack with a layer of HfO₂, less this stack's. The learned potential is poor for open 4f shells, so it melted Y in place of Eu, and only the DFT relaxation tells the two apart. There Eu is trivalent, with its 4f electrons held in the core, so their levels are left out of the gap. The learned potential is poor for open 4f shells, so it melted La in place of Pm, and only the DFT relaxation tells the two apart. There Pm is trivalent, with its 4f electrons held in the core, so their levels are left out of the gap. Our DFT code has no PAW file of Eu, Gd or Yb with 4f in the core, so VASP calculated these cells. The undoped ones are our DFT code's.", "check_against_measurements": "This method missed its check: for six elements, differences between mean shifts were 0.32 V off, where 0.25 was allowed and predicting no change gives 0.44. That supports a large change's direction, and not its size. The other quantities are unchecked. No measured shift was compared for Eu. No measured shift was compared for Pm.", "limits": "There is no silicon channel, gate metal or fixed charge, and the layer was put at the interface by hand. The potentials have no explicit long-range electrostatics. PET-MAD's energies favour large dipoles more than r²SCAN's do, so it probably exaggerates differences between layers. The slab's free faces can set its gap. The melt's height is fixed by an assumed volume for each oxide, which the added thickness mostly repeats.", "note": "This is one small glass. Its step scatters from glass to glass by 0.6 to 1.2 V, depending on the layer, so only the mean of many is a prediction. A state's shares are of its weight inside VASP's PAW spheres, and another division would give other shares.", "caution": "Some of these results are doubtful; see the notes after them.", "zero_of_the_shifts": "The blank only adds HfO₂ to HfO₂, which should shift nothing, yet its vacuum step lies 0.26 ± 0.05 V from that of the stack with no layer, for an unknown cause. So the zero of these shifts is unsure by about that much, and those from the blank were mostly more negative than the measured ones.", "threshold_shift_of_all_cells_V": {"mean": -0.5, "standard_error": 0.063, "cells": 128, "mean_from_the_stack_with_no_layer": -0.236}, "r2SCAN": {"vacuum_step_hafnia_less_silica_eV": -0.536, "slab_gap_eV": 3.878, "highest_filled_state_shares": {"O": 0.92, "Si": 0.0, "Hf": 0.04, "Pm": 0.01, "Eu": 0.02}, "lowest_empty_state_shares": {"O": 0.16, "Si": 0.0, "Hf": 0.82, "Pm": 0.02, "Eu": 0.0}, "threshold_shift_V": -0.859, "largest_force_left_eV_per_angstrom": 0.089, "dopants": {"Eu": {"effective_coordination_number": 5.73, "oxygen_bond_angstrom": 2.334, "share_of_its_oxygens_on_Si": 0.6, "share_of_its_oxygens_on_Hf": 0.4}, "Pm": {"effective_coordination_number": 5.58, "oxygen_bond_angstrom": 2.4, "share_of_its_oxygens_on_Si": 0.45, "share_of_its_oxygens_on_Hf": 0.55}}, "Si_O_Si_bridges": 41, "oxygens_on_one_Si": 14, "O_O_bonds": 0}, "structure_from_the_learned_potentials": {"cell_angstrom": [10.5, 10.5, 30.0], "elements": "O O Si O Si O O O O O Si Si O O O O O O O Si O O Si O O O O O Si O O O O Si O Si O Si O O Si O O O Si O O O Si O Si Si Si Si Si O O O O O O O O O Si Si Si Si O Si O Si O O O Hf O O O O O O O Hf Hf O O O O O Hf Hf O O O O O O Hf Hf O O Hf O Hf O O Hf Hf O Hf Hf O O Hf O Hf O O Hf O O O O O O Hf O Hf O O Hf O O O Hf O Hf Hf O O Hf Hf O O Pm O O O O O O O O Pm O Pm Pm Eu Pm Eu O Pm O", "tags": "11101100100001111100010011001010101110101001101101000000001100000111111121221212111222211121221111211111122112211222122221212222112211121122211211111111111111111111", "positions_angstrom": [[0.093, 5.387, 11.8], [10.095, 3.856, 9.427], [1.308, 0.664, 9.552], [2.556, 7.418, 8.969], [1.582, 9.633, 14.341], [8.625, 9.951, 12.356], [2.048, 0.667, 8.142], [3.734, 3.728, 6.208], [1.251, 9.629, 10.048], [0.396, 8.59, 7.924], [4.088, 7.032, 8.619], [5.14, 9.681, 7.09], [4.251, 5.845, 7.531], [1.538, 2.229, 13.132], [4.006, 0.934, 12.604], [6.386, 0.636, 11.521], [0.559, 7.258, 10.42], [7.694, 6.545, 16.408], [7.866, 5.01, 7.819], [4.957, 4.532, 6.893], [5.914, 10.472, 8.291], [10.362, 1.279, 9.191], [1.022, 4.642, 8.782], [4.654, 8.32, 7.829], [8.16, 10.45, 9.757], [6.693, 8.542, 10.356], [7.579, 8.41, 8.12], [7.849, 2.363, 8.559], [9.105, 7.07, 17.005], [9.134, 9.117, 6.048], [0.116, 10.256, 14.662], [1.551, 3.405, 7.87], [6.998, 4.384, 10.206], [1.189, 8.236, 9.272], [5.96, 10.192, 13.923], [0.48, 6.768, 14.689], [4.793, 8.87, 11.93], [7.139, 3.821, 8.639], [2.677, 6.256, 12.177], [9.204, 5.132, 5.676], [1.461, 6.01, 11.217], [6.347, 9.361, 6.014], [3.873, 10.435, 6.416], [1.972, 5.063, 9.965], [5.282, 10.373, 12.484], [7.524, 7.031, 5.933], [8.118, 4.792, 12.537], [1.855, 10.024, 12.751], [2.306, 0.413, 6.558], [1.606, 7.995, 14.617], [7.704, 5.474, 6.271], [7.001, 9.549, 9.114], [0.225, 5.644, 6.064], [2.143, 3.384, 6.328], [7.676, 8.526, 6.495], [5.615, 3.677, 8.11], [6.231, 4.824, 5.864], [2.024, 1.841, 5.825], [4.77, 6.798, 10.041], [8.78, 2.003, 11.112], [0.423, 7.21, 5.608], [0.58, 5.734, 7.658], [1.295, 9.807, 5.893], [1.266, 4.502, 5.499], [0.193, 8.676, 6.333], [5.56, 7.688, 11.123], [6.666, 4.807, 11.792], [9.281, 2.413, 9.541], [9.673, 7.375, 13.866], [8.016, 0.491, 11.306], [2.095, 1.383, 10.76], [2.344, 1.031, 12.35], [9.195, 6.885, 22.666], [1.324, 3.871, 16.911], [7.445, 9.638, 24.439], [5.698, 8.349, 24.06], [0.348, 1.379, 20.847], [2.2, 4.365, 22.476], [3.879, 0.664, 20.861], [3.949, 1.955, 24.498], [2.02, 0.558, 18.988], [5.629, 10.491, 19.076], [0.476, 8.356, 20.199], [9.202, 3.106, 24.064], [0.447, 0.521, 22.965], [5.703, 4.357, 22.479], [0.451, 1.955, 24.493], [2.154, 6.383, 18.641], [7.477, 0.743, 20.983], [8.601, 1.474, 18.795], [9.196, 8.35, 24.058], [8.711, 2.183, 16.787], [3.943, 9.639, 24.434], [7.447, 7.197, 24.486], [6.996, 3.238, 20.328], [9.958, 3.751, 19.522], [5.619, 6.608, 18.551], [4.01, 6.016, 20.863], [7.447, 5.766, 22.96], [3.874, 7.113, 17.745], [3.865, 5.608, 16.396], [9.658, 2.762, 15.013], [6.433, 4.975, 16.894], [4.024, 8.904, 16.977], [2.292, 1.981, 20.389], [3.944, 7.199, 24.486], [3.947, 4.394, 24.431], [2.129, 7.313, 20.473], [9.251, 7.007, 20.362], [0.443, 9.64, 24.43], [3.946, 5.768, 22.96], [3.383, 3.625, 17.25], [5.708, 3.808, 15.519], [7.451, 1.953, 24.501], [3.948, 0.521, 22.972], [0.449, 4.396, 24.427], [3.772, 10.306, 18.368], [5.701, 9.608, 22.481], [2.198, 6.888, 22.662], [5.702, 3.103, 24.066], [2.2, 1.635, 22.677], [7.375, 6.075, 20.812], [5.697, 6.881, 22.669], [2.271, 3.568, 19.153], [2.195, 9.611, 22.476], [9.2, 4.36, 22.476], [2.2, 3.107, 24.062], [5.7, 1.632, 22.684], [5.504, 4.717, 20.217], [1.011, 5.307, 14.235], [9.198, 1.636, 22.68], [7.449, 0.518, 22.973], [0.565, 5.906, 20.805], [10.392, 1.103, 17.036], [4.362, 3.071, 20.571], [2.196, 8.351, 24.055], [5.132, 4.136, 18.304], [5.744, 1.556, 20.38], [0.446, 5.77, 22.954], [7.452, 4.394, 24.434], [9.191, 9.611, 22.479], [8.913, 2.424, 20.481], [0.708, 4.823, 18.524], [0.448, 7.2, 24.482], [8.261, 8.571, 19.802], [10.101, 10.146, 18.812], [7.403, 0.978, 15.964], [7.944, 3.916, 17.376], [3.567, 8.46, 19.518], [9.14, 8.684, 16.991], [6.45, 6.562, 11.912], [3.188, 3.002, 15.304], [2.608, 0.079, 15.178], [10.457, 6.541, 16.226], [5.09, 1.451, 15.289], [4.019, 1.659, 17.453], [6.07, 8.333, 20.289], [8.447, 9.686, 14.831], [1.189, 1.844, 15.475], [3.604, 4.88, 13.933], [10.071, 3.756, 13.164], [5.362, 4.23, 12.479], [8.942, 7.105, 11.805], [9.518, 6.348, 18.467]]}, "structure_after_r2SCAN": {"cell_angstrom": [10.5, 10.5, 30.0], "elements": "O O Si O Si O O O O O Si Si O O O O O O O Si O O Si O O O O O Si O O O O Si O Si O Si O O Si O O O Si O O O Si O Si Si Si Si Si O O O O O O O O O Si Si Si Si O Si O Si O O O Hf O O O O O O O Hf Hf O O O O O Hf Hf O O O O O O Hf Hf O O Hf O Hf O O Hf Hf O Hf Hf O O Hf O Hf O O Hf O O O O O O Hf O Hf O O Hf O O O Hf O Hf Hf O O Hf Hf O O Pm O O O O O O O O Pm O Pm Pm Eu Pm Eu O Pm O", "tags": "11101100100001111100010011001010101110101001101101000000001100000111111121221212111222211121221111211111122112211222122221212222112211121122211211111111111111111111", "positions_angstrom": [[0.08, 5.396, 11.786], [10.097, 3.85, 9.414], [1.303, 0.662, 9.549], [2.556, 7.418, 8.969], [1.611, 9.608, 14.284], [8.557, 10.132, 12.479], [2.048, 0.667, 8.142], [3.734, 3.728, 6.208], [1.265, 9.629, 10.035], [0.396, 8.59, 7.924], [4.088, 7.032, 8.619], [5.14, 9.681, 7.09], [4.251, 5.845, 7.531], [1.417, 2.132, 13.098], [3.969, 0.986, 12.612], [6.324, 0.678, 11.494], [0.523, 7.266, 10.409], [7.526, 6.624, 16.181], [7.866, 5.01, 7.819], [4.957, 4.532, 6.893], [5.914, 10.472, 8.291], [10.352, 1.271, 9.193], [1.022, 4.642, 8.782], [4.654, 8.32, 7.829], [8.142, 10.46, 9.795], [6.665, 8.571, 10.349], [7.579, 8.41, 8.12], [7.849, 2.363, 8.559], [8.924, 7.137, 16.808], [9.134, 9.117, 6.048], [0.15, 10.236, 14.542], [1.551, 3.405, 7.87], [6.972, 4.396, 10.188], [1.189, 8.236, 9.272], [5.893, 10.311, 13.965], [0.488, 6.757, 14.647], [4.804, 8.902, 11.969], [7.139, 3.821, 8.639], [2.67, 6.313, 12.161], [9.204, 5.132, 5.676], [1.447, 6.043, 11.221], [6.347, 9.361, 6.014], [3.873, 10.435, 6.416], [1.954, 5.076, 9.972], [5.257, 10.426, 12.507], [7.524, 7.031, 5.933], [8.072, 4.81, 12.482], [1.917, 9.951, 12.689], [2.306, 0.413, 6.558], [1.624, 7.99, 14.662], [7.704, 5.474, 6.271], [7.001, 9.549, 9.114], [0.225, 5.644, 6.064], [2.143, 3.384, 6.328], [7.676, 8.526, 6.495], [5.615, 3.677, 8.11], [6.231, 4.824, 5.864], [2.024, 1.841, 5.825], [4.774, 6.825, 10.043], [8.758, 2.05, 11.1], [0.423, 7.21, 5.608], [0.58, 5.734, 7.658], [1.295, 9.807, 5.893], [1.266, 4.502, 5.499], [0.193, 8.676, 6.333], [5.551, 7.723, 11.138], [6.601, 4.85, 11.762], [9.275, 2.412, 9.529], [9.722, 7.364, 13.789], [7.96, 0.547, 11.33], [2.095, 1.385, 10.744], [2.315, 0.999, 12.333], [8.934, 7.07, 22.421], [1.099, 3.865, 16.786], [7.185, 9.823, 24.194], [5.438, 8.534, 23.815], [0.086, 1.493, 20.63], [1.939, 4.55, 22.231], [3.578, 0.831, 20.569], [3.689, 2.14, 24.253], [1.704, 0.782, 18.675], [5.406, 10.53, 18.99], [0.217, 8.523, 19.927], [8.941, 3.292, 23.819], [0.186, 0.706, 22.72], [5.443, 4.542, 22.234], [0.19, 2.14, 24.248], [1.895, 6.548, 18.435], [7.248, 0.966, 20.762], [8.418, 1.662, 18.636], [8.936, 8.535, 23.813], [8.428, 2.349, 16.676], [3.682, 9.824, 24.189], [7.186, 7.383, 24.241], [6.756, 3.409, 20.104], [9.779, 3.884, 19.319], [5.383, 6.801, 18.372], [3.754, 6.17, 20.643], [7.186, 5.951, 22.715], [3.631, 7.264, 17.581], [3.668, 5.749, 16.239], [9.471, 2.797, 14.935], [6.198, 5.144, 16.698], [3.793, 9.069, 16.908], [2.002, 2.151, 20.139], [3.684, 7.385, 24.241], [3.687, 4.58, 24.187], [1.85, 7.462, 20.257], [8.992, 7.204, 20.147], [0.182, 9.826, 24.185], [3.685, 5.954, 22.715], [3.195, 3.727, 17.127], [5.484, 3.96, 15.339], [7.191, 2.138, 24.256], [3.687, 0.706, 22.727], [0.188, 4.581, 24.182], [3.516, 10.43, 18.323], [5.44, 9.793, 22.236], [1.937, 7.073, 22.417], [5.441, 3.289, 23.821], [1.94, 1.821, 22.433], [7.122, 6.284, 20.604], [5.436, 7.067, 22.424], [2.055, 3.782, 18.992], [1.934, 9.796, 22.231], [8.939, 4.546, 22.231], [1.94, 3.292, 23.817], [5.44, 1.817, 22.44], [5.251, 4.858, 20.029], [1.073, 5.319, 14.206], [8.937, 1.821, 22.435], [7.188, 0.704, 22.728], [0.287, 6.095, 20.602], [9.838, 0.884, 16.691], [4.127, 3.219, 20.362], [1.936, 8.537, 23.81], [4.908, 4.316, 18.12], [5.509, 1.715, 20.144], [0.186, 5.956, 22.709], [7.191, 4.579, 24.189], [8.931, 9.796, 22.234], [8.677, 2.632, 20.311], [0.471, 4.981, 18.28], [0.187, 7.385, 24.237], [7.991, 8.757, 19.584], [9.747, 10.276, 18.666], [7.091, 1.22, 15.882], [7.672, 4.085, 17.252], [3.33, 8.591, 19.397], [8.992, 8.75, 16.806], [6.478, 6.603, 11.89], [3.041, 3.068, 15.212], [2.616, 0.119, 15.096], [10.327, 6.514, 16.156], [4.858, 1.505, 15.225], [3.891, 1.79, 17.397], [5.812, 8.428, 20.078], [8.473, 10.052, 14.893], [1.028, 1.791, 15.478], [3.538, 4.925, 13.926], [10.003, 3.634, 13.019], [5.266, 4.33, 12.42], [8.935, 6.98, 11.858], [9.238, 6.459, 18.305]]}, "notes_on_the_results": {"known_limit": "Where our DFT code holds a lanthanide's 4f shell in the core, it uses pslibrary's PAW files with an added f projector. That projector was set by agreement with VASP, so a repeat in VASP isn't wholly independent. "}, "run_times": ["melt and quench of 2 cells with the learned potential PET-MAD, 64 runs (164 atoms): 1,916 to 7,999 s each on 4 vCPUs (AMD EPYC, Intel Xeon).", "r²SCAN relaxation in VASP, 128 runs (164 atoms): 861 to 7,116 s each on 16 vCPUs (AMD EPYC, Intel Xeon).", "HSE06 single point in VASP, 4 runs (164 atoms): 1,146 to 2,007 s each on 16 vCPUs (AMD EPYC)."]}